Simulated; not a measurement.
{"formula": "C2H8N8O6Sr", "space_group": "C2/c", "property": "effective masses", "method": {"name": "r²SCAN+rVV10 without spin–orbit coupling or phonons, as the bare bands' conductivity masses, averaged over each edge's carriers at 300 K", "program": "The DFT code and BoltzTraP2 26.3.1"}, "notes": ["A carrier's mass is the harmonic mean over directions.", "The distance to the next band is the least at one k-point, among the states within 0.1 eV of the edge.", "A density-of-states mass gives the effective density of states at 300 K, and can lie under the conductivity mass where a band isn't parabolic.", "Coordinates of k are in the reciprocal axes of the conventional cell.", "The remaining notes are on the crystal's structure and ground state.", "The gap in r²SCAN+rVV10 is typically 20 to 30% too narrow, by our tests."], "caution": "Some of these results are doubtful; see the notes after them.", "values": {"electron_mass_mₑ": 23, "electron_masses_by_direction_mₑ": {"at 8° from the normal to the bc plane": 17, "along b": 21, "at 8° from c": 40}, "electron_density_of_states_mass_mₑ": 17, "effective_density_of_conduction_states_at_300_K_per_cm3": 1.7e+21, "conduction_bottom_at": "zone-boundary point k = (0.5, 0.5, 0)", "distance_to_the_next_conduction_band_eV": 0.0, "hole_mass_mₑ": 11, "hole_masses_by_direction_mₑ": {"along b": 8.4, "at 23° from the normal to the bc plane": 9.7, "at 7° from [10−1]": 22}, "hole_density_of_states_mass_mₑ": 7.2, "effective_density_of_valence_states_at_300_K_per_cm3": 4.9e+20, "valence_top_at": "Γ", "distance_to_the_next_valence_band_eV": 0.0}, "structure": {"cell": {"a": 11.771, "b": 5.654, "c": 15.494, "beta": 108.09}, "sites": [["Sr", "4e", 0, 0.0204, 0.25], ["C", "8f", 0.0335, 0.1039, 0.4974], ["O", "8f", 0.1037, 0.2245, 0.6545], ["O", "8f", 0.1515, 0.335, 0.2548], ["O", "8f", 0.1701, 0.2155, 0.8547], ["N", "8f", 0.0497, 0.1972, 0.4228], ["N", "8f", 0.0917, 0.2434, 0.5688], ["N", "8f", 0.116, 0.3896, 0.4495], ["N", "8f", 0.1419, 0.4215, 0.5369], ["H", "8f", 0.1366, 0.4801, 0.2192], ["H", "8f", 0.1581, 0.3646, 0.8827], ["H", "8f", 0.2406, 0.1386, 0.8951], ["H", "8f", 0.2379, 0.3276, 0.283]], "relaxed_in": "r²SCAN+rVV10", "starting_structure": "a calculated one from the Materials Cloud three-dimensional crystals database, as copied in the data set Massive Atomic Diversity"}, "ground_state": {"method": "r²SCAN+rVV10", "program": "dft", "energy_above_hull_meV_per_atom": 337, "magnetic_order": "none"}, "notes_on_the_results": {"on_the_method": {"known_error": "We have no test on bands as narrow as its electrons' and holes', whose masses depend strongly on the functional, and whose real carriers often hop as small polarons."}}, "run_times": {"this_property": ["r²SCAN+rVV10 single point with band energies, 5 runs (50 atoms, 25 k-points): from 21 s (bands at 12 k-points) to 1.9 min (bands at 320 k-points) on 16 vCPUs (Intel Xeon), summing to 5.2 min.", "BoltzTraP2, band interpolation and Boltzmann transport (50 atoms, 6 bands, 178 irreducible k-points): 3 s on 4 vCPUs (AMD EPYC).", "Together these used 83 vCPU-minutes."]}}